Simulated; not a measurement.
{"formula": "La3CuAg3", "space_group": "Imm2", "property": "relaxed structure and formation energy", "method": {"name": "r²SCAN", "program": "dft", "known_error": "On alloys and other crystals with few anions or none in our tests, it missed measured formation enthalpies by 0.05 eV per atom and volumes by 1.5% on average. Its competing phases and elements may have used any of our builds. Put on one zero, their energies agreed within 0.13 meV per atom in nine of ten, but about one magnetic run in fifty ended in another state."}, "notes": ["A learned potential took the relaxation's first steps, and DFT finished it. No distortion of lower symmetry was looked for, except any that an order of spins or orbitals brings, so the crystal may be unstable against one.", "The hull is built from a list of measured and predicted phases of these elements, in the same method. Most of those were relaxed by a learned potential and then loosely by DFT, which in a few left the potential's cell as it was.", "In our tests the cohesive energies of 22 transition metals missed by 0.4 eV per atom on average, and a compound carries its elements' errors in proportion.", "The states at the Fermi level are averaged over about 0.1 eV.", "A label such as La1 counts that element's sites, in the structure's order.", "The formation energy is relative to double hcp La, fcc Cu and fcc Ag.", "Our list of phases has no other structure of this formula, so none was compared."], "caution": "Some of these results are doubtful; see the notes after them.", "values": {"formation_energy_eV_per_atom": -0.236, "energy_above_hull_meV_per_atom": 24, "cohesive_energy_eV_per_atom": 3.71, "band_gap_eV": 0.0, "states_at_fermi_level_per_eV_per_atom": 0.76, "unenhanced_sommerfeld_coefficient_mJ_per_K2_per_mol_of_atoms": 1.79, "density_g_per_cm3": 7.27, "volume_Å3_per_atom": 26.23, "magnetic_order": "ferromagnetic", "kind_of_order_is_decided_in_this_method": false, "net_moment_μB_per_formula_unit": 0.63, "dimensions_of_bonding": 3, "is_polar": true, "nearest_neighbours_Å": {"Cu–Ag": 2.57, "Ag–Ag": 2.82, "La–Cu": 3.04, "La–Ag": 3.2}, "neighbours": {"La1": "2 Cu at 3.04 Å, 5 Ag (4 at 3.20 and 1 at 3.56 Å) and 6 La (2 at 3.92 and 4 at 3.98 Å)", "La2": "7 Ag (4 at 3.20, 2 at 3.24 and 1 at 3.54 Å) and 6 La (2 at 3.92 and 4 at 3.98 Å)", "La3": "8 Ag (2 at 3.27, 4 at 3.32 and 2 at 3.49 Å), 4 Cu at 3.30 Å and 2 La at 3.92 Å", "Cu": "3 Ag (1 at 2.57 and 2 at 2.70 Å) and 6 La (2 at 3.04 and 4 at 3.30 Å)", "Ag1": "2 Cu at 2.70 Å (120° apart) and 7 La (4 at 3.20, 2 at 3.27 and 1 at 3.54 Å)", "Ag2": "2 Ag at 2.82 Å (112° apart) and 7 La (4 at 3.20, 2 at 3.49 and 1 at 3.56 Å)", "Ag3": "1 Cu at 2.57 Å, 2 Ag at 2.82 Å and 6 La (2 at 3.24 and 4 at 3.32 Å)"}, "shortest_distances_of_other_pairs_Å": {"Cu–Cu": 3.92}, "lowest_mixture_of_other_formulas": [{"formula": "LaAg", "space_group": "Pnma", "share_of_atoms": 0.571, "formation_energy_eV_per_atom": -0.268, "structure_is_by_analogy": true}, {"formula": "LaAg2", "space_group": "Imma", "share_of_atoms": 0.214, "formation_energy_eV_per_atom": -0.3, "structure_is_from": "the Materials Project"}, {"formula": "LaCu2", "space_group": "P6/mmm", "share_of_atoms": 0.214, "formation_energy_eV_per_atom": -0.195, "structure_is_from": "the Materials Project"}], "energy_above_that_mixture_meV_per_atom": 24}, "structure": {"cell": {"a": 3.923, "b": 4.662, "c": 20.085}, "sites": [["La", "2a", 0, 0, 0], ["La", "2a", 0, 0, 0.3722], ["La", "2b", 0, 0.5, 0.1788], ["Cu", "2b", 0, 0.5, 0.6159], ["Ag", "2a", 0, 0, 0.5486], ["Ag", "2a", 0, 0, 0.8228], ["Ag", "2b", 0, 0.5, 0.744]], "relaxed_in": "r²SCAN", "before_relaxation": {"source": "a calculated one from the Alexandria database", "space_group": "Imm2", "cell": {"a": 3.842, "b": 4.764, "c": 20.238}, "sites": [["La", "2a", 0, 0, 0], ["La", "2a", 0, 0, 0.3728], ["La", "2b", 0, 0.5, 0.1791], ["Cu", "2b", 0, 0.5, 0.6158], ["Ag", "2a", 0, 0, 0.5479], ["Ag", "2a", 0, 0, 0.8236], ["Ag", "2b", 0, 0.5, 0.7447]]}}, "notes_on_the_results": {"notes": ["The magnetic order is undecided, since a rougher run with opposed spins, which are slight within the atomic spheres, ended near or below parallel spins and wasn't followed up. DFT often gives a metal weak moments that the real one lacks, so this one's may not be real."]}, "run_times": {"relaxation_and_ground_state": ["The learned potential PET-MAD, first guess at the structure, which DFT may not use (7 atoms): 10 s on 4 vCPUs (Intel Xeon).", "r²SCAN single point, 8 runs (7 atoms): from 14 s (240 k-points, light settings) to 38 s (240 k-points, spin-polarised, light settings) on 4 vCPUs (AMD EPYC), summing to 4.0 min.", "r²SCAN single point, 5 runs (spin-polarised): from 25 s (14 atoms, 96 k-points, light settings) to 76 s (14 atoms, 100 k-points, light settings) on 16 vCPUs (AMD EPYC), summing to 3.9 min.", "r²SCAN relaxation, 3 runs (7 atoms): from 14 s (200 k-points, 5 steps) to 27 s (200 k-points, spin-polarised, 5 steps) on 16 vCPUs (AMD EPYC), summing to 60 s.", "r²SCAN single point with band energies (7 atoms, 480 k-points, bands at 239 k-points, spin-polarised): 47 s on 16 vCPUs (AMD EPYC).", "Together these used 1.8 vCPU-hours."]}}